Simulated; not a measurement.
{"property": "hyperfine couplings of a paramagnetic defect, as ESR and ENDOR would see them", "host": "α-Al₂O₃", "formula": "Al2O3", "defect": "Ca on a site of Al", "symbol": "Ca_Al", "charge": 1, "spin_S": "1", "method": "Every coupling is calculated by DFT, and not measured, in the plane-wave PAW program VASP 6.6.1 (a patched build), with the tensors as in Szász, Hornos, Marsman and Gali (Phys. Rev. B 88, 075202). Each is under its method's name: the screened hybrid HSE06; DD-PBE0, an unscreened hybrid with a share of 1/ε∞ = 0.322 of exact exchange (with ε∞ from r²SCAN in our DFT code); the meta-GGA r²SCAN; or the GGA PBEsol. With less exact exchange a trapped carrier tends to spread further. The cell has 190 sites, on r²SCAN's lattice from our DFT code, with the Γ point alone, a cutoff of 400 eV and the PAW files Al_GW, Ca_sv_GW and O. The starting structure and the spin came from an earlier search over sites, shapes and spins, in r²SCAN and HSE06 in our DFT code. HSE06 relaxed it at that spin, aiming at forces under 0.05 eV/Å. Each method was then made self-consistent at that one structure and spin, from HSE06's orbitals. The contact term includes VASP's perturbative term for the core's polarisation at O, which VASP finds with a GGA's potential in every method. It leaves out the frozen core's polarisation at Al and Ca. No zero-field splitting is given, since this method can't give one for spins on heavier atoms or on separate anions. The calculation is scalar-relativistic, with no spin–orbit coupling, and so has no g shift and no orbital term. It has no vibrations either. Nuclear spins, moments and abundances are from EasySpin's table, after Stone (IAEA INDC(NDS)-0658 and 0650).", "lab_check": "For nuclei other than transition-metal guests' own, the method passed its check against 73 measured couplings of 45 centres: HSE06's median error in a coupling's size was 7%, with 65 within 30%. DD-PBE0's was 7%, r²SCAN's 10% and PBEsol's 19%. HSE06's median error in 16 measured quadrupole couplings' sizes was 8%, and 58 of 71 centres had the point group of their source's model. Signs weren't checked, and many of the measured values were read from abstracts or from others' tables. Another 8 measured centres have no finished calculation.", "known_error": "In tests in HSE06 on a few centres, the largest coupling of the atom with the most spin changed by up to 7% in a cell twice as large (5 centres, in SiC, AlN, Si₃N₄ and HfO₂), by up to 3% with a higher cutoff and finer grids (9 centres), and by under 1% when relaxed further (10). In the first two of those tests, weaker couplings changed by up to 11% and 6%. All of those were at the Γ point. For five more centres in smaller cells of InGaZnO₄, In₂O₃ and ZnO, three of them at a mean-value point, the higher cutoff and finer grids changed none by over 4%. In narrower gaps the spin reaches further, and the errors are larger: for Se⁺ in Si, in PBEsol, 512 sites on a mesh changed the nearest Si's coupling by about 20%, and a weaker one by over a factor of two. Each PAW file was tested on a few small radicals or free ions, against all-electron X2C in PySCF in the same functional, with the coupling's operator by our own code. Each isotope below has VASP's error in a for the worst test with s-like spin, and for the worst with pure p or d spin, whose a comes from polarisation alone, where there was such a test. Those errors are percentages of the all-electron HSE06 value, and a positive one lies on the side away from zero. With p or d spin, much of r²SCAN's and PBEsol's difference from HSE06 in a is this error in the core's treatment, so b and the atoms' spins compare the functionals more fairly. The field gradients weren't tested in that way. Quadrupole couplings of B, Zn, Ga, Ge and In may be somewhat off. Searching 61 defects again, with three times the random moves, found a lower state at 7 of their 183 stable charges (4%).", "definitions": "Couplings are for H = S·A·I, with the state's whole spin S, and include the sign of the isotope's magnetic moment. The isotropic part a is the contact term. The axial part b is half of the dipolar principal value of largest size, so an axial tensor has a + 2b along its axis and a − b across it. At g = 2, 28.0 MHz splits a line by 1 mT. Vzz is the electric field gradient's principal value of largest size, and η is |Vxx − Vyy|/|Vzz|. In the methods other than HSE06, b and Vzz are from the principal values whose axes lie nearest to HSE06's. An atom's spin is the net spin, in electrons, of all the space that is nearer to it than to any other atom, so a vacancy's is shared among its neighbours. The parts by angular momentum are those within its PAW sphere, which misses much of a diffuse orbital and can take in some of a neighbour's. Places are in Å from the defect's middle. They and the axes are in the Cartesian frame of the primitive cell below. A small v is a vacancy.", "notes": ["The quadrupole coupling of Al may be somewhat too small, through its PAW file."], "structure_in_HSE06": {"in_words": "One Ca lies 0.30 Å from a 6-fold site of Al, with 6 O at 2.08 to 2.29 Å.", "atoms_as_element_x_y_z_spin": ["Ca 0.00 0.00 0.00 0.03", "O -1.12 -1.65 0.59 0.00", "O 2.06 -0.24 0.60 0.43", "O -0.94 1.85 0.59 0.47", "O 0.70 1.30 -1.71 0.00", "O 0.75 -1.35 -1.69 0.01", "O -1.56 -0.06 -1.68 0.01", "O -0.81 3.97 0.46 0.45", "O 3.84 -1.41 0.46 0.48"]}, "spin_on_all_atoms_by_element": {"HSE06": {"Al": -0.03, "Ca": 0.03, "O": 2.0}, "DD-PBE0": {"Al": -0.04, "Ca": 0.03, "O": 2.01}, "r²SCAN": {"Al": -0.03, "Ca": 0.03, "O": 2.0}, "PBEsol": {"Al": -0.01, "Ca": 0.03, "O": 1.98}}, "isotopes": {"⁴³Ca": {"I": "7/2", "γ/2π_MHz/T": -2.869, "Q_barn": -0.0408, "natural_abundance_percent": 0.135, "tests_on_radicals": {"with s-like spin": {"all_electron_a_in_HSE06_MHz": -299, "VASP's_error_percent": {"HSE06": 2, "r²SCAN": 3, "PBEsol": 3}}, "VASP's_error_in_b_in_HSE06_percent": -3}}, "¹⁷O": {"I": "5/2", "γ/2π_MHz/T": -5.774, "Q_barn": -0.0256, "natural_abundance_percent": 0.038, "tests_on_radicals": {"with s-like spin": {"all_electron_a_in_HSE06_MHz": -275, "VASP's_error_percent": {"HSE06": 3, "r²SCAN": 15, "PBEsol": 6}}, "with pure p spin": {"all_electron_a_in_HSE06_MHz": -58.8, "VASP's_error_percent": {"HSE06": 5, "r²SCAN": 69, "PBEsol": 19}}, "VASP's_error_in_b_in_HSE06_percent": 2}}, "²⁷Al": {"I": "5/2", "γ/2π_MHz/T": 11.103, "Q_barn": 0.1466, "natural_abundance_percent": 100.0, "tests_on_radicals": {"with s-like spin": {"all_electron_a_in_HSE06_MHz": 640, "VASP's_error_percent": {"HSE06": -1, "r²SCAN": -5, "PBEsol": 0}}, "with pure p spin": {"all_electron_a_in_HSE06_MHz": -118, "VASP's_error_percent": {"HSE06": 4, "r²SCAN": 11, "PBEsol": -4}}, "VASP's_error_in_b_in_HSE06_percent": 0}}}, "about_the_shells": "No symmetry was imposed on the runs. The approximate point group has those of the crystal's operations that keep the nearby atoms within 0.07 Å (0.2 Å in a flexible network, if its bonds match), and the main spins and their couplings within 15%, in HSE06 or on a mesh if one was run. Spins and tensors are averaged over it, since the supercell and its k-point often have less symmetry than the defect. Where they split like nuclei by more than that, the group found is too low. A shell is the nuclei of one element that lie about as far from the defect's middle and whose principal values match within about 5% of the largest, by symmetry or by chance. Its values are their mean, and its place, neighbours and axis are those of one of them. Only the defect's own atoms, those with the most spin and the most strongly coupled are given, and none that lies nearly as close to the defect's image in the next cell. The values are for one frozen structure, whose spin can be gathered on fewer atoms than ESR finds. A real centre that hops or tunnels between like distortions shows their average, and one on another of the host's sites may differ.", "approximate_point_group": "C1", "shells": [{"nucleus": "⁴³Ca", "count": 1, "role": "the defect's own", "place_Å": "0.00 0.00 0.00", "from_the_nearest_atom_with_the_most_spin_Å": 4.08, "neighbours": "6 O at 2.08 to 2.29 Å", "spin_on_each_atom": {"HSE06": 0.028, "DD-PBE0": 0.028, "r²SCAN": 0.026, "PBEsol": 0.028}, "spin_in_its_sphere_in_HSE06": {"s": 0.007, "p": 0.011, "d": 0.014}, "isotropic_a_MHz": {"HSE06": -11.6, "DD-PBE0": -12.4, "r²SCAN": -9.55, "PBEsol": -5.6}, "axial_b_MHz": {"HSE06": 1.72, "DD-PBE0": 1.68, "r²SCAN": 1.86, "PBEsol": 1.95}, "principal_values_in_HSE06_MHz": [-15.0, -11.8, -8.19], "quadrupole_coupling_eQVzz/h_MHz": {"HSE06": 4.39, "DD-PBE0": 4.4, "r²SCAN": 4.34, "PBEsol": 4.21}, "η_in_HSE06": 0.5}, {"nucleus": "¹⁷O", "count": 1, "place_Å": "-0.94 1.85 0.59", "from_the_nearest_atom_with_the_most_spin_Å": 2.13, "neighbours": "3 Al at 1.87 to 1.96 Å, 1 O at 2.13 Å and 1 Ca at 2.16 Å", "spin_on_each_atom": {"HSE06": 0.468, "DD-PBE0": 0.481, "r²SCAN": 0.433, "PBEsol": 0.383}, "spin_in_its_sphere_in_HSE06": {"s": 0.011, "p": 0.402}, "isotropic_a_MHz": {"HSE06": -33.3, "DD-PBE0": -36.4, "r²SCAN": -41.1, "PBEsol": -21.1}, "core's_part_of_a_in_HSE06_MHz": 32.5, "axial_b_MHz": {"HSE06": -38.9, "DD-PBE0": -40.1, "r²SCAN": -36.0, "PBEsol": -30.9}, "principal_values_in_HSE06_MHz": [-111, 5.75, 5.57], "axis_of_b_in_HSE06": "-0.19 0.98 -0.03", "quadrupole_coupling_eQVzz/h_MHz": {"HSE06": -7.47, "DD-PBE0": -7.82, "r²SCAN": -6.5, "PBEsol": -5.22}, "η_in_HSE06": 0.26}, {"nucleus": "¹⁷O", "count": 2, "role": "the one with the most spin in HSE06", "place_Å": "3.84 -1.41 0.46", "neighbours": "4 Al at 1.87 to 2.16 Å and 1 O at 2.14 Å", "spin_on_each_atom": {"HSE06": 0.465, "DD-PBE0": 0.48, "r²SCAN": 0.419, "PBEsol": 0.371}, "spin_in_its_sphere_in_HSE06": {"s": 0.011, "p": 0.399}, "isotropic_a_MHz": {"HSE06": -29.4, "DD-PBE0": -32.6, "r²SCAN": -37.6, "PBEsol": -17.4}, "core's_part_of_a_in_HSE06_MHz": 32.3, "axial_b_MHz": {"HSE06": -38.4, "DD-PBE0": -39.7, "r²SCAN": -34.7, "PBEsol": -29.8}, "principal_values_in_HSE06_MHz": [-106, 9.05, 8.93], "axis_of_b_in_HSE06": "0.77 -0.55 -0.33", "quadrupole_coupling_eQVzz/h_MHz": {"HSE06": -8.06, "DD-PBE0": -8.42, "r²SCAN": -6.95, "PBEsol": -5.74}, "η_in_HSE06": 0.42}, {"nucleus": "¹⁷O", "count": 1, "place_Å": "2.06 -0.24 0.60", "from_the_nearest_atom_with_the_most_spin_Å": 2.14, "neighbours": "3 Al at 1.86 to 1.95 Å, 1 O at 2.14 Å and 1 Ca at 2.16 Å", "spin_on_each_atom": {"HSE06": 0.433, "DD-PBE0": 0.439, "r²SCAN": 0.406, "PBEsol": 0.364}, "spin_in_its_sphere_in_HSE06": {"s": 0.011, "p": 0.373}, "isotropic_a_MHz": {"HSE06": -32.8, "DD-PBE0": -35.9, "r²SCAN": -39.7, "PBEsol": -20.8}, "core's_part_of_a_in_HSE06_MHz": 30.2, "axial_b_MHz": {"HSE06": -36.2, "DD-PBE0": -36.9, "r²SCAN": -33.9, "PBEsol": -29.4}, "principal_values_in_HSE06_MHz": [-105, 3.52, 3.28], "axis_of_b_in_HSE06": "0.94 -0.33 -0.03", "quadrupole_coupling_eQVzz/h_MHz": {"HSE06": -6.76, "DD-PBE0": -6.99, "r²SCAN": -5.94, "PBEsol": -4.83}, "η_in_HSE06": 0.25}, {"nucleus": "²⁷Al", "count": 1, "place_Å": "-0.01 2.70 1.97", "from_the_nearest_atom_with_the_most_spin_Å": 2.12, "neighbours": "6 O at 1.80 to 2.12 Å", "spin_on_each_atom": {"HSE06": -0.007, "DD-PBE0": -0.008, "r²SCAN": -0.005, "PBEsol": -0.002}, "spin_in_its_sphere_in_HSE06": {"s": -0.003, "p": -0.004, "d": -0.001}, "isotropic_a_MHz": {"HSE06": -12.6, "DD-PBE0": -14.1, "r²SCAN": -9.64, "PBEsol": -7.35}, "axial_b_MHz": {"HSE06": 0.3, "DD-PBE0": 0.36, "r²SCAN": 0.18, "PBEsol": 0.1}, "principal_values_in_HSE06_MHz": [-13.1, -12.8, -12.0], "axis_of_b_in_HSE06": "0.13 0.91 0.40", "quadrupole_coupling_eQVzz/h_MHz": {"HSE06": -6.72, "DD-PBE0": -6.69, "r²SCAN": -6.66, "PBEsol": -6.83}, "η_in_HSE06": 0.82}, {"nucleus": "²⁷Al", "count": 1, "place_Å": "2.32 -1.47 1.98", "from_the_nearest_atom_with_the_most_spin_Å": 2.16, "neighbours": "6 O at 1.80 to 2.16 Å", "spin_on_each_atom": {"HSE06": -0.007, "DD-PBE0": -0.008, "r²SCAN": -0.005, "PBEsol": -0.002}, "spin_in_its_sphere_in_HSE06": {"s": -0.003, "p": -0.004, "d": -0.001}, "isotropic_a_MHz": {"HSE06": -12.0, "DD-PBE0": -13.3, "r²SCAN": -9.15, "PBEsol": -7.09}, "axial_b_MHz": {"HSE06": 0.3, "DD-PBE0": 0.35, "r²SCAN": 0.18, "PBEsol": 0.1}, "principal_values_in_HSE06_MHz": [-12.4, -12.1, -11.4], "axis_of_b_in_HSE06": "-0.58 0.71 -0.41", "quadrupole_coupling_eQVzz/h_MHz": {"HSE06": -6.46, "DD-PBE0": -6.45, "r²SCAN": -6.4, "PBEsol": -6.55}, "η_in_HSE06": 0.76}, {"nucleus": "²⁷Al", "count": 2, "place_Å": "-0.03 2.74 -0.90", "from_the_nearest_atom_with_the_most_spin_Å": 2.0, "neighbours": "6 O at 1.80 to 2.05 Å", "spin_on_each_atom": {"HSE06": -0.007, "DD-PBE0": -0.008, "r²SCAN": -0.006, "PBEsol": -0.005}, "spin_in_its_sphere_in_HSE06": {"s": -0.002, "p": -0.003, "d": -0.002}, "isotropic_a_MHz": {"HSE06": -7.49, "DD-PBE0": -8.07, "r²SCAN": -6.53, "PBEsol": -6.13}, "axial_b_MHz": {"HSE06": -0.31, "DD-PBE0": -0.29, "r²SCAN": -0.3, "PBEsol": -0.32}, "principal_values_in_HSE06_MHz": [-8.11, -7.37, -7.0], "axis_of_b_in_HSE06": "0.81 0.24 0.53", "quadrupole_coupling_eQVzz/h_MHz": {"HSE06": 5.21, "DD-PBE0": 5.26, "r²SCAN": 4.99, "PBEsol": 5.01}, "η_in_HSE06": 0.27}, {"nucleus": "²⁷Al", "count": 1, "place_Å": "4.76 0.01 -0.36", "from_the_nearest_atom_with_the_most_spin_Å": 1.87, "neighbours": "6 O at 1.85 to 1.97 Å", "spin_on_each_atom": {"HSE06": -0.004, "DD-PBE0": -0.004, "r²SCAN": -0.004, "PBEsol": -0.003}, "spin_in_its_sphere_in_HSE06": {"s": -0.001, "p": -0.003, "d": -0.001}, "isotropic_a_MHz": {"HSE06": -5.95, "DD-PBE0": -6.19, "r²SCAN": -5.79, "PBEsol": -4.96}, "axial_b_MHz": {"HSE06": 0.36, "DD-PBE0": 0.36, "r²SCAN": 0.31, "PBEsol": 0.28}, "principal_values_in_HSE06_MHz": [-6.5, -6.13, -5.22], "axis_of_b_in_HSE06": "0.73 0.55 -0.40", "quadrupole_coupling_eQVzz/h_MHz": {"HSE06": 1.14, "DD-PBE0": 1.14, "r²SCAN": 1.17, "PBEsol": 1.28}, "η_in_HSE06": 0.62}], "agreement_between_methods": {"about": "Each is against HSE06. The overlap is 1 − Σ|s − s′|/Σ(|s| + |s′|) over all atoms, and is 1 where their spins are the same. The counts and the mean are over the shells above that have a principal value of 5 MHz or more in HSE06, and the mean is of the changes' sizes, in the principal value whose axis lies nearest to that of HSE06's largest.", "DD-PBE0": {"overlap_of_the_atoms'_spins": 0.98, "shells_with_the_same_sign_of_a": "8 of 8", "same_strongest_shell": true, "mean_change_in_the_largest_principal_value_percent": 6}, "r²SCAN": {"overlap_of_the_atoms'_spins": 0.92, "shells_with_the_same_sign_of_a": "8 of 8", "same_strongest_shell": true, "mean_change_in_the_largest_principal_value_percent": 10}, "PBEsol": {"overlap_of_the_atoms'_spins": 0.83, "shells_with_the_same_sign_of_a": "8 of 8", "same_strongest_shell": true, "mean_change_in_the_largest_principal_value_percent": 29}}, "host_crystal": {"space_group": "R-3c", "primitive_cell_Å": ["-4.7596 0.0000 0.0000", "2.3798 -4.1219 0.0000", "-2.3798 1.3740 4.3321"], "supercell_matrix": [[-2, -3, -1], [0, 2, -1], [3, 0, -1]], "nearest_image_Å": 12.7}, "run_times": ["a rough start in PBEsol or PBEsol+U, an HSE06 relaxation, and the couplings in HSE06 and then in the three other methods, in VASP (190 atoms): 4,241 s on 16 vCPUs (AMD EPYC)."]}